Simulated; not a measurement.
{"formula": "SnGe2As3", "space_group": "C2/m", "property": "spin–orbit splittings at the band edges", "method": {"name": "r²SCAN with spin–orbit coupling", "program": "dft", "known_error": "In our tests on 11 semiconductors with no atom heavier than tellurium, r²SCAN's split-off energies were typically 5% under the measured ones (in Carrier and Wei, arXiv:cond-mat/0403409), while its gaps are usually too narrow, and its spin splittings have had only one test against measurement (Sakano et al., arXiv:1205.3005)."}, "notes": ["The bands, and so the gap, were made self-consistent with spin–orbit coupling, with no atom moved.", "The crystal has an inversion, which with time reversal keeps every level twofold, so no band's spins are split.", "Coordinates of k are in the reciprocal axes of the conventional cell."], "caution": "The crystal's structure or ground state is in some doubt; see the notes after the results.", "values": {"r²SCAN_gap_without_the_coupling_eV": 0.28, "r²SCAN_gap_with_the_coupling_eV": 0.28, "valence_top_at": "zone-boundary point k = (1, 0, −0.5)", "conduction_bottom_at": "zone-boundary point k = (1, 0, −0.5)", "valence_spin_splitting_meV": 0, "valence_spin_splitting_coefficient_α_eV_Å": 0, "conduction_spin_splitting_meV": 0, "conduction_spin_splitting_coefficient_α_eV_Å": 0}, "structure": {"cell": {"a": 16.447, "b": 3.865, "c": 9.736, "beta": 103.03}, "sites": [["Sn", "4i", 0.2476, 0, 0.2867], ["Ge", "4i", 0.1251, 0, 0.4213], ["Ge", "4i", 0.4326, 0, 0.9137], ["As", "4i", 0.15, 0, 0.0319], ["As", "4i", 0.1432, 0, 0.6786], ["As", "4i", 0.4645, 0, 0.6754]], "relaxed_in": "r²SCAN+rVV10", "starting_structure": "a calculated one, made by putting other elements into a structure from the Materials Project or the Crystallography Open Database and relaxing it with the learned potential PET-OMat"}, "ground_state": {"method": "r²SCAN+rVV10", "program": "dft", "energy_above_hull_meV_per_atom": 30, "magnetic_order": "none"}, "notes_on_the_results": {"notes": ["Without the coupling, neither edge is a threefold level that lies clear of the other bands, so no split-off energy is given.", "The remaining notes are on the crystal's structure and ground state.", "In r²SCAN+rVV10, a gap as narrow as this crystal's is often half the real one, or less."]}, "run_times": {"this_property": ["r²SCAN single point, 2 runs (12 atoms): 10 s (36 k-points) and 22 s (144 k-points) on 4 vCPUs (AMD EPYC).", "r²SCAN single point with band energies (12 atoms, 96 k-points, bands at 140 k-points): 20 s on 16 vCPUs (AMD EPYC).", "r²SCAN single point with band energies, 3 runs (12 atoms, 96 k-points): from 14 s (bands at 9 k-points) to 18 s (bands at 15 k-points) on 4 vCPUs (AMD EPYC), summing to 48 s.", "r²SCAN+SOC single point with band energies (12 atoms, 60 k-points, with a search for the band edges over many further k-points): 26 s on 16 vCPUs (AMD EPYC).", "Together these used 18 vCPU-minutes."]}}